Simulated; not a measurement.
{"formula": "BiZn2VO6", "space_group": "P-1", "property": "Seebeck coefficient against doping and temperature", "of": {"carriers": "holes"}, "method": {"name": "Boltzmann equation at a constant relaxation time, on HSE06's bands with spin–orbit coupling, as our own script fitted them to its levels and r²SCAN's", "program": "The DFT code and BoltzTraP2 26.3.1"}, "notes": ["BoltzTraP2 interpolated the bands from 318 k-points that symmetry leaves distinct, and misses further points near the edges by about 1 meV.", "Each mass is that of one parabolic band with as many holes and the same conductivity or Seebeck coefficient.", "The values without an axis are for grains of all orientations side by side. In so low a symmetry the axes are the conductivity's principal ones, which are found anew at each doping and temperature.", "While one sign of carrier conducts, the coefficient depends on how the relaxation time changes with energy, and not on its length. The second set of values has scattering in proportion to the density of states, which in doped crystals missed measurements by more, nearly always falling short, and sometimes had the wrong sign.", "Doping only moves the Fermi level in the static crystal's bands, which is crude at 10²¹ per cm³. Phonon drag and polarons are left out, and whether the crystal can be so doped or so heated isn't calculated."], "caution": "Some of these results are doubtful; see the notes after them.", "values": {"net_doping_per_cm3": [1e+18, 1e+19, 1e+20, 1e+21], "seebeck_coefficient_microvolt_per_K": {"300 K": [646, 448, 251, 75], "600 K": [721, 523, 326, 139], "900 K": [770, 572, 374, 184]}, "seebeck_coefficient_with_scattering_by_density_of_states_microvolt_per_K": {"300 K": [602, 405, 210, 36], "600 K": [675, 476, 279, 90], "900 K": [726, 527, 330, 140]}, "seebeck_coefficient_by_axis_microvolt_per_K": {"best conducting": {"300 K": [642, 444, 248, 75], "600 K": [717, 519, 321, 133], "900 K": [765, 567, 369, 178]}, "second": {"300 K": [636, 438, 242, 84], "600 K": [736, 538, 341, 156], "900 K": [788, 590, 392, 203]}, "third": {"300 K": [663, 465, 267, 64], "600 K": [712, 514, 316, 130], "900 K": [758, 559, 361, 167]}}, "conductivity_over_relaxation_time_1e18_per_ohm_m_s": {"300 K": [0.013, 0.13, 1.3, 10], "600 K": [0.0096, 0.096, 0.94, 7.8], "900 K": [0.0072, 0.072, 0.7, 6.1]}, "conductivity_over_relaxation_time_by_axis_1e18_per_ohm_m_s": {"best conducting": {"300 K": [0.019, 0.19, 1.9, 15], "600 K": [0.014, 0.14, 1.4, 11], "900 K": [0.01, 0.1, 0.99, 8.5]}, "second": {"300 K": [0.011, 0.11, 1.0, 8.6], "600 K": [0.0081, 0.081, 0.79, 6.9], "900 K": [0.0065, 0.065, 0.64, 5.8]}, "third": {"300 K": [0.0092, 0.092, 0.92, 7.2], "600 K": [0.007, 0.07, 0.69, 5.4], "900 K": [0.005, 0.05, 0.49, 4.1]}}, "fermi_level_below_the_valence_band_top_eV": {"300 K": [-0.13, -0.07, -0.01, 0.09], "600 K": [-0.33, -0.21, -0.09, 0.06], "900 K": [-0.54, -0.37, -0.18, 0.01]}, "conductivity_mass_in_electron_masses": {"300 K": [2.2, 2.2, 2.2, 2.7], "600 K": [2.9, 2.9, 3.0, 3.6], "900 K": [3.9, 3.9, 4.0, 4.6]}, "seebeck_mass_in_electron_masses": {"300 K": [3.3, 3.2, 3.2, 2.6], "600 K": [2.9, 2.9, 2.9, 2.7], "900 K": [2.8, 2.8, 2.8, 2.8]}, "highest_power_factor_over_relaxation_time_1e10_W_per_m_K2_s": {"300 K": 9.7, "600 K": 16, "900 K": 21}, "doping_at_that_power_factor_per_cm3": {"300 K": 3e+20, "600 K": 6e+20, "900 K": 1e+21}, "seebeck_coefficient_at_that_power_factor_microvolt_per_K": {"300 K": 170, "600 K": 180, "900 K": 184}, "gap_of_these_bands_eV": 3.98}, "structure": {"cell": {"a": 5.725, "b": 6.863, "c": 6.897, "alpha": 80.32, "beta": 79.11, "gamma": 80.56}, "sites": [["Bi", "2i", 0.2157, 0.2963, 0.2147], ["Zn", "2i", 0.2762, 0.9082, 0.5885], ["Zn", "2i", 0.2792, 0.3876, 0.6719], ["V", "2i", 0.2284, 0.8052, 0.1148], ["O", "2i", 0.009, 0.3131, 0.8941], ["O", "2i", 0.135, 0.6605, 0.6209], ["O", "2i", 0.1393, 0.9848, 0.279], ["O", "2i", 0.3373, 0.9058, 0.8823], ["O", "2i", 0.3581, 0.1904, 0.494], ["O", "2i", 0.4448, 0.6222, 0.1944]], "relaxed_in": "r²SCAN", "starting_structure": "a calculated one from the Materials Project"}, "ground_state": {"method": "r²SCAN", "program": "dft", "energy_above_hull_meV_per_atom": 3, "magnetic_order": "none"}, "notes_on_the_results": {"notes": ["The bands are r²SCAN's, corrected by a fit to HSE06's own levels at 52 k-points. Near the edges the fit misses a point that is left out of it by about 18 meV, on average.", "The bands have a gap of 3.98 eV, against a gap of 2.99 eV in r²SCAN with spin–orbit coupling.", "Within 0.3 eV of their top, the valence bands have maxima at a point near k = (−0.15, 0.35, 0.42) (2 valleys) and at the zone-boundary point k = (0, 0.5, 0.5) (one valley, 0.19 eV lower). Here k is in the reciprocal axes of the conventional cell. Near the valence band's top the fit misses one of HSE06's own levels by 40 meV, so a valley there may be only the fit's, and the holes' masses and coefficients may be well off. Valleys with a barrier of under 15 meV between them count as one.", "The highest power factor is sought among the dopings of 10¹⁷ to 10²¹ per cm³ that give the coefficient the carriers' own sign, and leave the Fermi level within 0.5 eV of the gap. At 900 K it is still rising at one of those limits.", "The remaining notes are on the crystal's structure and ground state.", "Without spin–orbit coupling, a wide gap in r²SCAN of an oxide of Bi is typically within about 10% of the measured edge of absorption."], "on_the_method": {"known_error": "In our only tests with gaps over 1 eV in r²SCAN, on three oxides and TiCoSb, whose gaps reach 2.2 eV, it fell short of all 14 measured coefficients, typically by a third."}}, "run_times": {"this_property": ["r²SCAN+SOC single point with band energies, 6 runs (20 atoms, 36 k-points): from 22 s (bands at 10 k-points) to 67 s (bands at 68 k-points) on 16 vCPUs (AMD EPYC), summing to 5.0 min.", "Gaussian-process model of a hybrid's correction to the bands, 4 runs: 2 to 3 s each on 4 vCPUs (Intel Xeon), summing to 10 s.", "HSE06+SOC single point with band energies, 4 runs (20 atoms, 18 k-points, light settings): from 97 s (bands at 9 k-points) to 1.9 min (bands at 12 k-points) on 32 vCPUs (AMD EPYC), summing to 7.1 min.", "BoltzTraP2, band interpolation and Boltzmann transport (20 atoms, 13 bands, 318 irreducible k-points): 4 s on 4 vCPUs (Intel Xeon).", "BoltzTraP2, band interpolation and search for valleys (20 atoms, 13 bands, 318 irreducible k-points): 2 s on 4 vCPUs (Intel Xeon).", "Together these used 5.1 vCPU-hours."]}}